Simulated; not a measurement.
{"formula": "Zr3Co8Cu", "space_group": "R3m", "property": "electric field gradients and quadrupole couplings", "method": {"name": "r²SCAN", "program": "dft", "known_error": "In our tests on 74 crystals, none a known magnet or with a U, 83 quadrupole couplings lay typically 10% from the measured ones, but small ones can be far off, and in four salts with nearly degenerate d orbitals Fe's Mössbauer splittings were mostly 1.6 to 3 times too large."}, "notes": ["The gradients are for atoms at rest. Vzz is the tensor's principal value of largest size. A coupling is the size of eQVzz/h, for the isotope's tabulated quadrupole moment Q (Stone, IAEA, INDC(NDS)-0833, 2021). A site's number counts its element's sites in the structure's order.", "The gradients are those of the magnetic state, whose order, uneven filling of the orbitals or slight distortion can give a site a gradient or an asymmetry that the structure's symmetry forbids. Where it makes a site's atoms differ, the largest is given. An NQR line leaves out the hyperfine field of that order, which would split it.", "The remaining notes are on the crystal's structure and ground state.", "r²SCAN puts the magnetic metals Cr, Fe and Co too low in energy beside many of their compounds, so one that has been made can seem unstable, most of all where that element is among its competing phases.", "r²SCAN can give a metal moments that are too large, or that the real one lacks, and can choose the wrong order."], "structure": {"cell": {"a": 4.844, "c": 23.674}, "sites": [["Zr", "3a", 0, 0, 0], ["Zr", "3a", 0, 0, 0.1294], ["Zr", "3a", 0, 0, 0.5156], ["Co", "3a", 0, 0, 0.3173], ["Co", "3a", 0, 0, 0.8176], ["Co", "9b", 0.1667, 0.8333, 0.4001], ["Co", "9b", 0.1648, 0.8352, 0.9021], ["Cu", "3a", 0, 0, 0.6353]], "relaxed_in": "r²SCAN", "starting_structure": "a calculated one from the Alexandria database"}, "values": {"sites": {"Zr1": {"Vzz_1e21_V_per_m2": 0.61, "asymmetry": 0.0, "isotope": "91Zr", "quadrupole_coupling_size_MHz": 2.6, "highest_NQR_line_MHz": 0.78}, "Zr2": {"Vzz_1e21_V_per_m2": -1.32, "asymmetry": 0.0, "isotope": "91Zr", "quadrupole_coupling_size_MHz": 5.6, "highest_NQR_line_MHz": 1.68}, "Zr3": {"Vzz_1e21_V_per_m2": 1.62, "asymmetry": 0.0, "isotope": "91Zr", "quadrupole_coupling_size_MHz": 6.91, "highest_NQR_line_MHz": 2.07}, "Co1": {"Vzz_1e21_V_per_m2": -1.43, "asymmetry": 0.0, "isotope": "59Co", "quadrupole_coupling_size_MHz": 14.5, "highest_NQR_line_MHz": 3.11}, "Co2": {"Vzz_1e21_V_per_m2": -4.0, "asymmetry": 0.0, "isotope": "59Co", "quadrupole_coupling_size_MHz": 40.6, "highest_NQR_line_MHz": 8.7}, "Co3": {"Vzz_1e21_V_per_m2": 3.68, "asymmetry": 0.67, "isotope": "59Co", "quadrupole_coupling_size_MHz": 37.4, "highest_NQR_line_MHz": 7.63}, "Co4": {"Vzz_1e21_V_per_m2": -4.97, "asymmetry": 0.26, "isotope": "59Co", "quadrupole_coupling_size_MHz": 50.5, "highest_NQR_line_MHz": 10.7}, "Cu": {"Vzz_1e21_V_per_m2": 0.38, "asymmetry": 0.0, "Vzz_axis": "along c (towards a neighbouring Zr)", "isotope": "63Cu", "quadrupole_coupling_size_MHz": 2.03, "highest_NQR_line_MHz": 1.01}}}, "ground_state": {"method": "r²SCAN", "program": "dft", "energy_above_hull_meV_per_atom": 47, "magnetic_order": "ferromagnetic"}, "notes_on_the_results": {"notes": ["By Löwdin's projections, Cu's d orbitals hold 9.71 electrons, and dxy + dx²−y² − (dxz + dyz)/2 − dz² is +0.01, with z along the axis of Vzz. These counts move charge from anions to cations, so they compare only between sites with like neighbours, and to about 0.03 electron. A positive imbalance makes Vzz more positive, but uneven p orbitals, which aren't counted, often outweigh it.", "At Zr1, Zr2, Zr3, Co1, Co2, Co3 and Co4, a coarser mesh of k-points may change the gradient by up to a quarter, or by 0.04 × 10²¹ V/m² where it is small."]}, "run_times": {"this_property": ["r²SCAN single point with electric field gradients, 2 runs (12 atoms, spin-polarised): 54 s (500 k-points) and 1.9 min (1,323 k-points) on 16 vCPUs (AMD EPYC).", "r²SCAN single point (12 atoms, 784 k-points, spin-polarised): 92 s on 16 vCPUs (AMD EPYC).", "Together these used 69 vCPU-minutes."]}}